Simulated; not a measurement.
{"formula": "Ba2SrTeO6", "space_group": "C2/m", "property": "electric field gradients and quadrupole couplings", "method": {"name": "r²SCAN", "program": "dft", "known_error": "In our tests on 74 crystals, 83 quadrupole couplings of various elements lay typically 10% from the measured ones, and within 25% four times in five, though small ones can be far off."}, "notes": ["The gradients are for atoms at rest. Vzz is the tensor's principal value of largest size. A coupling is the size of eQVzz/h, for the isotope's tabulated quadrupole moment Q (Stone, IAEA, INDC(NDS)-0833, 2021). A site's number counts its element's sites in the structure's order.", "Spin–orbit coupling is left out, which can move the gradients at and beside Te. In our tests it moved some heavy elements' by next to nothing, and Bi's in Bi₂Se₃ by over half.", "The remaining notes are on the crystal's structure and ground state.", "The gap in r²SCAN is typically 20 to 30% too narrow, by our tests."], "caution": "Some of these results are doubtful; see the notes after them.", "values": {"sites": {"Ba": {"Vzz_1e21_V_per_m2": -3.91, "asymmetry": 0.74, "isotope": "137Ba", "quadrupole_coupling_size_MHz": 22.3, "highest_NQR_line_MHz": 12.1}, "Sr": {"Vzz_1e21_V_per_m2": -1.22, "asymmetry": 0.75, "isotope": "87Sr", "quadrupole_coupling_size_MHz": 8.96, "highest_NQR_line_MHz": 1.42}, "Te": {"Vzz_1e21_V_per_m2": -0.2, "asymmetry": 0.86}, "O1": {"Vzz_1e21_V_per_m2": 9.6, "asymmetry": 0.11, "Vzz_axis": "towards a neighbouring Te", "isotope": "17O", "quadrupole_coupling_size_MHz": 5.94, "highest_NQR_line_MHz": 1.78}, "O2": {"Vzz_1e21_V_per_m2": 9.39, "asymmetry": 0.03, "Vzz_axis": "towards a neighbouring Te", "isotope": "17O", "quadrupole_coupling_size_MHz": 5.81, "highest_NQR_line_MHz": 1.74}}}, "structure": {"cell": {"a": 10.499, "b": 6.054, "c": 6.127, "beta": 125.22}, "sites": [["Ba", "4i", 0.2482, 0, 0.7448], ["Sr", "2a", 0, 0, 0], ["Te", "2d", 0, 0.5, 0.5], ["O", "4i", 0.2786, 0, 0.2214], ["O", "8j", 0.0307, 0.2746, 0.3108]], "relaxed_in": "r²SCAN", "starting_structure": "a calculated one from the Open Quantum Materials Database"}, "ground_state": {"method": "r²SCAN", "program": "dft", "energy_above_hull_meV_per_atom": 0, "magnetic_order": "none"}, "notes_on_the_results": {"notes": ["By Löwdin's projections, O1's p orbital along the axis of Vzz holds 1.51 electrons, and the two across it 1.77 each on average; O2's p orbital along the axis of Vzz holds 1.51 electrons, and the two across it 1.77 each on average. These counts move charge from anions to cations, so they compare only between sites with like neighbours, and to about 0.03 electron. In our tests such counts followed large changes of a gradient, but not always those of about 10%.", "Where the asymmetry is near 1, Vzz's sign and axis say little."]}, "run_times": {"this_property": ["r²SCAN single point with electric field gradients (10 atoms, 6×6×6 k-mesh): 11 s on 4 vCPUs (AMD EPYC).", "r²SCAN single point (10 atoms, 6×6×6 k-mesh): 16 s on 4 vCPUs (AMD EPYC).", "Together these used 1.8 vCPU-minutes."]}}